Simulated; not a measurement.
{"formula": "BaLaMgSbO6", "space_group": "F-43m", "property": "phonon spectrum", "method": {"name": "harmonic phonons by finite displacements in r²SCAN", "program": "Our DFT code for the forces and phonopy 4.13 for the interpolation, with our own scripts for the force constants and sums", "known_error": "In our tests of r²SCAN, 11 of 136 crystals with a measured structure had an imaginary mode, and in 7 crystals whose lowest mode was at 20i to 73i cm⁻¹, VASP's lay within 9 cm⁻¹ of it."}, "notes": ["The force constants are from frozen waves at 8 distinct wavevectors, on a superlattice that is at least 22 Å across.", "The LO–TO splitting is from Born charges and ε∞ found by perturbation theory in our DFT code with r²SCAN.", "The zone's boundary is listed only where a wave doubles the cell.", "The dispersion's lines are in the reciprocal axes of the conventional cell, and run from Γ up to the wave that doubles the primitive cell. At ζ = 0 the longitudinal modes have their shift for that direction.", "A negative frequency is an imaginary one.", "The values leave out spin–orbit coupling.", "The remaining notes are on the crystal's structure and ground state.", "The gap in r²SCAN is typically 20 to 30% too narrow, by our tests."], "caution": "Some of these results are doubtful; see the notes after them.", "structure": {"cell": {"a": 8.038}, "sites": [["Ba", "4a", 0, 0, 0], ["La", "4b", 0.5, 0.5, 0.5], ["Mg", "4c", 0.25, 0.25, 0.25], ["Sb", "4d", 0.75, 0.75, 0.75], ["O", "24g", 0.5048, 0.25, 0.25]], "relaxed_in": "r²SCAN", "starting_structure": "a calculated one from the Alexandria database"}, "values": {"has_imaginary_modes": true, "most_imaginary_frequency_cm-1": -181, "most_imaginary_at": "Γ", "highest_frequency_cm-1": 763, "optical_frequencies_at_gamma_cm-1": [-181, -181, -181, -64, -64, -64, 150, 150, 150, 266, 266, 266, 308, 308, 308, 369, 369, 369, 397, 397, 397, 568, 568, 671, 671, 671, 763], "frequencies_at_zone_boundary_cm-1": {"X": [-138, -71, -71, 80, 108, 108, 132, 132, 165, 176, 176, 195, 284, 284, 301, 302, 302, 308, 354, 354, 403, 403, 436, 487, 571, 671, 671, 674, 701, 742], "L": [-137, -79, -79, 24, 24, 97, 123, 123, 132, 142, 142, 203, 250, 297, 297, 328, 335, 335, 352, 352, 379, 379, 432, 468, 620, 620, 636, 636, 754, 755]}, "dispersion_cm-1": {"(ζ, 0, 0)": {"ζ = 0": [-181, -181, -181, -64, -64, 0, 0, 0, 106, 150, 150, 182, 266, 266, 266, 308, 308, 367, 369, 369, 387, 397, 397, 468, 568, 568, 671, 671, 735, 763], "ζ = 1/2": [-160, -104, -104, -9, -9, 85, 85, 94, 117, 148, 148, 204, 283, 283, 285, 302, 302, 330, 363, 363, 399, 399, 412, 475, 569, 615, 671, 671, 722, 759], "ζ = 1": [-138, -71, -71, 80, 108, 108, 132, 132, 165, 176, 176, 195, 284, 284, 301, 302, 302, 308, 354, 354, 403, 403, 436, 487, 571, 671, 671, 674, 701, 742]}, "(ζ, ζ, 0)": {"ζ = 0": [-181, -181, -181, -64, -64, 0, 0, 0, 106, 150, 150, 182, 266, 266, 266, 308, 308, 367, 369, 369, 387, 397, 397, 468, 568, 568, 671, 671, 735, 763], "ζ = 1/2": [-131, -79, -58, 23, 55, 99, 105, 109, 145, 152, 152, 195, 262, 289, 294, 312, 324, 345, 353, 358, 381, 383, 436, 472, 599, 620, 636, 671, 740, 755], "ζ = 1": [-138, -71, -71, 80, 108, 108, 132, 132, 165, 176, 176, 195, 284, 284, 301, 302, 302, 308, 354, 354, 403, 403, 436, 487, 571, 671, 671, 674, 701, 742]}, "(ζ, ζ, ζ)": {"ζ = 0": [-181, -181, -181, -64, -64, 0, 0, 0, 106, 150, 150, 182, 266, 266, 266, 308, 308, 367, 369, 369, 387, 397, 397, 468, 568, 568, 671, 671, 735, 763], "ζ = 1/4": [-161, -128, -128, -54, -54, 69, 69, 95, 112, 150, 150, 181, 259, 286, 286, 316, 316, 350, 360, 360, 392, 392, 411, 470, 587, 587, 660, 660, 742, 762], "ζ = 1/2": [-137, -79, -79, 24, 24, 97, 123, 123, 132, 142, 142, 203, 250, 297, 297, 328, 335, 335, 352, 352, 379, 379, 432, 468, 620, 620, 636, 636, 754, 755]}}, "density_of_states": {"bin_width_cm-1": 40, "percent_of_modes": [1, 3, 8, 11, 5, 0, 3, 12, 9, 9, 2, 4, 0, 0, 3, 4, 7, 0, 6, 0], "percent_imaginary": 11.5}, "mean_frequency_cm-1": null, "zero_point_energy_meV_per_atom": null, "vibrational_entropy_J_per_K_mol_atoms": null, "isochoric_heat_capacity_J_per_K_mol_atoms": null}, "ground_state": {"method": "r²SCAN", "program": "our DFT code", "energy_above_hull_meV_per_atom": 50, "magnetic_order": "none"}, "notes_on_the_results": {"notes": ["There are imaginary modes at 8 of the 8 wavevectors that were calculated. The lowest calculated mode is 181i cm⁻¹ at Γ. It has 100% of its kinetic energy on O. O moves furthest. So the crystal would distort at 0 K, unless zero-point motion prevents it. Heat can make such a structure stable, which harmonic phonons can't show.", "The optical frequencies at Γ are without the shift of the longitudinal modes, which takes none above the highest.", "The sums over the modes don't count as values, since they need every mode to be real. With every imaginary mode, which is 11.5% of all, taken as a real one of the same size, the sums over the zone give a mean frequency of 320 cm⁻¹, a zero-point energy of 59.6 meV per atom, and at 298 K an entropy of 23.9 and a heat capacity of 19.8 J/(K·mol of atoms). The lowest gap in the spectrum runs from 206 to 250 cm⁻¹.", "The remaining notes are on the crystal's structure and ground state.", "The crystal lies 50 meV per atom above another structure of this formula, one from our own calculations in space group P2_1/m."]}, "run_times": {"this_property": ["Our DFT code, r²SCAN single point, 20 runs: from 8 s (10 atoms, 4×4×4 k-mesh) to 22 s (20 atoms, 32 k-points) on 4 vCPUs (AMD EPYC), summing to 5.7 min.", "Our DFT code, r²SCAN single point, 44 runs (40 atoms, 16 k-points): 11 to 19 s each on 16 vCPUs (AMD EPYC), summing to 11 min.", "Our DFT code, r²SCAN DFPT permittivity and Born charges with their ground state (10 atoms, 4×4×4 k-mesh, further k-points of its own for the field's response): 14 s on 4 vCPUs (AMD EPYC).", "phonopy, phonon spectrum and thermal properties from given force constants (10 atoms): 3 s on 4 vCPUs (AMD EPYC).", "phonopy, phonon density of states from given force constants (10 atoms): 3 s on 4 vCPUs (AMD EPYC).", "phonopy, phonon dispersion from given force constants (10 atoms): 2 s on 4 vCPUs (AMD EPYC).", "Together these used 3.4 vCPU-hours."]}}